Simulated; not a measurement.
{"formula": "HfTeS", "space_group": "C2/m", "property": "relaxed structure and formation energy", "method": {"name": "r²SCAN+rVV10", "program": "dft", "known_error": "On layered crystals in our tests, it missed measured formation enthalpies by 0.08 eV per atom and volumes by 1.9% on average. Its competing phases and elements may have used any of our builds. Put on one zero, their energies agreed within 0.13 meV per atom in nine of ten, but about one magnetic run in fifty ended in another state."}, "notes": ["A learned potential took the relaxation's first steps, and DFT finished it. No distortion of lower symmetry was looked for, except any that an order of spins or orbitals brings, so the crystal may be unstable against one.", "The values with spin–orbit coupling rest on a further run, with no atom moved. All the others leave it out.", "The hull is built from a list of measured and predicted phases of these elements, in the same method. Most of those were relaxed by a learned potential and then loosely by DFT, which in a few left the potential's cell as it was.", "In our tests the cohesive energies of 22 transition metals missed by 0.4 eV per atom on average, and a compound carries its elements' errors in proportion.", "The states at the Fermi level are averaged over about 0.1 eV.", "A label such as Hf1 counts that element's sites, in the structure's order.", "The formation energy is relative to hcp Hf, trigonal Te and orthorhombic S₈."], "values": {"formation_energy_eV_per_atom": -1.357, "energy_above_hull_meV_per_atom": 36, "cohesive_energy_eV_per_atom": 5.45, "band_gap_eV": 0.0, "states_at_fermi_level_per_eV_per_atom": 0.09, "unenhanced_sommerfeld_coefficient_mJ_per_K2_per_mol_of_atoms": 0.22, "density_g_per_cm3": 6.69, "volume_Å3_per_atom": 27.99, "magnetic_order": "none", "formation_energy_with_spin_orbit_eV_per_atom": -1.354, "band_gap_with_spin_orbit_eV": 0.0, "states_at_fermi_level_with_spin_orbit_per_eV_per_atom": 0.1, "dimensions_of_bonding": 2, "is_polar": false, "nearest_neighbours_Å": {"Hf–S": 2.54, "Hf–Te": 2.87}, "neighbours": {"Hf1": "4 S at 2.56 Å and 2 Te at 2.88 Å [HfS₄Te₂ octahedron, angles 85 to 95°]", "Hf2": "2 S at 2.54 Å (180° apart), 4 Te at 2.87 Å and 6 Hf (2 at 3.76 and 4 at 3.77 Å) [HfS₂Te₄ octahedron, angles 82 to 98°]", "Te": "3 Hf (2 at 2.87 and 1 at 2.88 Å)", "S": "3 Hf (1 at 2.54 and 2 at 2.56 Å)"}, "lowest_mixture_of_other_formulas": [{"formula": "HfS2", "space_group": "P-3m1", "share_of_atoms": 0.5, "formation_energy_eV_per_atom": -1.806, "structure_is_from": "the Materials Project"}, {"formula": "HfTe2", "space_group": "P-3m1", "share_of_atoms": 0.5, "formation_energy_eV_per_atom": -0.981, "structure_is_from": "the Materials Project"}], "energy_above_that_mixture_meV_per_atom": 36}, "structure": {"cell": {"a": 13.658, "b": 3.761, "c": 6.542, "beta": 91.89}, "sites": [["Hf", "2a", 0, 0, 0], ["Hf", "2d", 0, 0.5, 0.5], ["Te", "4i", 0.1376, 0, 0.3436], ["S", "4i", 0.4023, 0, 0.1625]], "relaxed_in": "r²SCAN+rVV10", "before_relaxation": {"source": "a calculated one from the Alexandria database", "space_group": "C2/m", "cell": {"a": 14.817, "b": 3.749, "c": 6.568, "beta": 91.98}, "sites": [["Hf", "2a", 0, 0, 0], ["Hf", "2d", 0, 0.5, 0.5], ["Te", "4i", 0.1291, 0, 0.3437], ["S", "4i", 0.4093, 0, 0.163]]}}, "notes_on_the_results": {"notes": ["Through its 2 Te and 4 S, Hf1 shares edges with 6 Hf. Through its 4 Te and 2 S, Hf2 shares edges with 6 Hf.", "The strongest bonds, judged by their lengths, form layers, and the shortest contact between those is Te–S at 3.84 Å.", "Another structure of this formula, one from the Materials Project in space group P3m1, lies 16 meV per atom below the crystal. That structure has a formation energy of −1.373 eV per atom and 26.5 Å³ per atom, and is listed with 3 atoms in its primitive cell. On its own mesh of k-points, that structure's gap is 0.1 eV in r²SCAN+rVV10 (a full calculation, which looks between those k-points, may find it up to 1 eV narrower, or closed).", "No lower state came from starting with parallel spins.", "It has no gap, as the valence and conduction bands overlap, by at least 0.25 eV.", "With spin–orbit coupling it has no gap, as the valence and conduction bands overlap by at least 0.25 eV. Without it there is none, as they overlap by at least 0.25 eV. The two overlaps come from different k-points, so a change in them needn't all be the coupling's."]}, "run_times": {"relaxation_and_ground_state": ["The learned potential PET-MAD, first guess at the structure, which DFT may not use (6 atoms): 16 s on 4 vCPUs (AMD EPYC).", "r²SCAN+rVV10 single point, 2 runs (6 atoms): 8 s (60 k-points, spin-polarised) and 19 s (200 k-points, light settings) on 4 vCPUs.", "r²SCAN+rVV10 single point, 2 runs (6 atoms, 200 k-points, spin-polarised, light settings): 5 to 6 s each on 16 vCPUs (AMD EPYC).", "r²SCAN+rVV10 relaxation, 2 runs (6 atoms): 12 s (600 k-points, 5 steps) and 28 s (240 k-points, 8 steps) on 16 vCPUs.", "r²SCAN+rVV10 single point with band energies, 2 runs (6 atoms, 270 k-points): 13 s (bands at 366 k-points) and 18 s (bands at 1,259 k-points) on 16 vCPUs.", "r²SCAN+rVV10 single point with band energies, 2 runs (6 atoms, 270 k-points): 9 s (bands at 40 k-points) and 16 s (bands at 22 k-points) on 4 vCPUs.", "r²SCAN+rVV10 single point with density of states (6 atoms, 128 k-points, 1,024-point k-mesh for the density of states): 8 s on 16 vCPUs (AMD EPYC).", "r²SCAN+rVV10+SOC single point with density of states (6 atoms, 128 k-points, 1,024-point k-mesh for the density of states): 20 s on 16 vCPUs (AMD EPYC).", "r²SCAN+rVV10+SOC single point with band energies (6 atoms, 128 k-points, bands at 13 k-points): 10 s on 16 vCPUs (Intel Xeon).", "Together these used 37 vCPU-minutes."]}}